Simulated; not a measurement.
{"series": "Core levels after a step on hydroxylated monoclinic HfO₂(-111), with 2.3 terminal OH and 2.3 bridging OH per nm²: HfCp(NMe₂)₃ loses one NMe₂ after another, the first as it arrives from the gas", "what_changes": "the number of ligands already lost", "about": "These values are gathered from the members' own records, and the series may have further members that aren't given here. A pair of members is compared in the methods that have both. The methods disagree on it if two put it in opposite orders, each by more than any stated margin, and it's otherwise too close to tell if one is within that margin. Signs are counted likewise. A percentage is null where the mean size is within the margin. Agreement between methods doesn't show that they're right.", "quantities": [{"quantity": "Hf 4f7/2 binding energy from the clean face's vacuum level, in eV", "methods_and_checks": ["Plane-wave PAW DFT in VASP 6.6.1, as the difference of total energies with and without a core hole, corrected on a surface for the hole's periodic images. Each functional takes the same structure, which r²SCAN+rVV10 in our DFT code relaxed, mostly from a learned potential's proposal. Each element's binding energies are tied to one measured line, so the functionals' agreement on their size shows little, and it's their changes between members that test them. The runs have a frozen core, and on our test molecules r²SCAN's 2p shifts of Al, Si, P and S were on average 6 to 7% larger than all-electron PySCF's, by up to 0.6 eV, and some metals' were off by as large a share or more. A small shift whose initial- and final-state parts nearly cancel can be off by a larger one. A member with unlike atoms of an element gives the sort that its note names. Unless the quantity names an element, that atom can be of another element from one member to the next, as the one that binds comes first. Outside metals each face has its own zero, its vacuum level, so a change of binding energy between faces includes that of their potentials, and spectra wouldn't show it as it stands. Members can differ in their site and coverage, and their own records have the known errors."], "members": [{"member": "0", "note": "4f7/2 of Hf in C9H17HfN2, bonded to 2 N and 5 C, and to 2 O of the surface; its own record has a doubt; its sort is unchecked against measurements", "r²SCAN": 21.05, "HSE06": 21.01, "PBEsol": 20.75}, {"member": "1", "note": "4f7/2 of Hf in C7H11HfN, bonded to N and 5 C, and to 4 O of the surface; its sort is unchecked against measurements", "r²SCAN": 20.84, "HSE06": 20.77, "PBEsol": 20.54}, {"member": "2", "note": "4f7/2 of Hf in C5H5Hf, bonded to 5 C, and to 3 O of the surface; its sort is unchecked against measurements", "r²SCAN": 21.25, "HSE06": 21.21, "PBEsol": 20.94}], "agreement": {"margin": 0.1, "all methods": {"on_each_member's_sign": {"agree": 3, "disagree": 0}, "on_each_pair's_order": {"agree": 3, "disagree": 0}}, "HSE06 against r²SCAN": {"on_each_member's_sign": {"agree": 3, "disagree": 0}, "on_each_pair's_order": {"agree": 3, "disagree": 0}, "mean_difference": -0.05, "mean_absolute_difference_as_percent_of_the_mean_size": 0.2, "mean_absolute_difference_in_changes_between_members_as_percent_of_their_mean_size": 7.3}, "PBEsol against r²SCAN": {"on_each_member's_sign": {"agree": 3, "disagree": 0}, "on_each_pair's_order": {"agree": 3, "disagree": 0}, "mean_difference": -0.303, "mean_absolute_difference_as_percent_of_the_mean_size": 1.4, "mean_absolute_difference_in_changes_between_members_as_percent_of_their_mean_size": 2.4}}}, {"quantity": "N 1s binding energy from the clean face's vacuum level, in eV", "methods_and_checks": ["Plane-wave PAW DFT in VASP 6.6.1, as the difference of total energies with and without a core hole, corrected on a surface for the hole's periodic images. Each functional takes the same structure, which r²SCAN+rVV10 in our DFT code relaxed, mostly from a learned potential's proposal. Each element's binding energies are tied to one measured line, so the functionals' agreement on their size shows little, and it's their changes between members that test them. The runs have a frozen core, and on our test molecules r²SCAN's 2p shifts of Al, Si, P and S were on average 6 to 7% larger than all-electron PySCF's, by up to 0.6 eV, and some metals' were off by as large a share or more. A small shift whose initial- and final-state parts nearly cancel can be off by a larger one. A member with unlike atoms of an element gives the sort that its note names. Unless the quantity names an element, that atom can be of another element from one member to the next, as the one that binds comes first. Outside metals each face has its own zero, its vacuum level, so a change of binding energy between faces includes that of their potentials, and spectra wouldn't show it as it stands. Members can differ in their site and coverage, and their own records have the known errors."], "members": [{"member": "0", "note": "1s of N in C9H17HfN2, bonded to 2 C and Hf, and to Hf of the surface; its own record has a doubt; its sort is unchecked against measurements", "r²SCAN": 403.07, "HSE06": 403.16, "PBEsol": 403.22}, {"member": "1", "note": "1s of N in C7H11HfN, bonded to 2 C and Hf, and to Hf of the surface; its sort is unchecked against measurements", "r²SCAN": 403.08, "HSE06": 403.16, "PBEsol": 403.24}], "agreement": {"margin": 0.1, "all methods": {"on_each_member's_sign": {"agree": 2, "disagree": 0}, "on_each_pair's_order": {"agree": 0, "disagree": 0, "too_close_to_tell": 1}}, "HSE06 against r²SCAN": {"on_each_member's_sign": {"agree": 2, "disagree": 0}, "on_each_pair's_order": {"agree": 0, "disagree": 0, "too_close_to_tell": 1}, "mean_difference": 0.085, "mean_absolute_difference_as_percent_of_the_mean_size": 0.0, "mean_absolute_difference_in_changes_between_members_as_percent_of_their_mean_size": null}, "PBEsol against r²SCAN": {"on_each_member's_sign": {"agree": 2, "disagree": 0}, "on_each_pair's_order": {"agree": 0, "disagree": 0, "too_close_to_tell": 1}, "mean_difference": 0.155, "mean_absolute_difference_as_percent_of_the_mean_size": 0.0, "mean_absolute_difference_in_changes_between_members_as_percent_of_their_mean_size": null}}}, {"quantity": "C 1s binding energy from the clean face's vacuum level, in eV", "methods_and_checks": ["Plane-wave PAW DFT in VASP 6.6.1, as the difference of total energies with and without a core hole, corrected on a surface for the hole's periodic images. Each functional takes the same structure, which r²SCAN+rVV10 in our DFT code relaxed, mostly from a learned potential's proposal. Each element's binding energies are tied to one measured line, so the functionals' agreement on their size shows little, and it's their changes between members that test them. The runs have a frozen core, and on our test molecules r²SCAN's 2p shifts of Al, Si, P and S were on average 6 to 7% larger than all-electron PySCF's, by up to 0.6 eV, and some metals' were off by as large a share or more. A small shift whose initial- and final-state parts nearly cancel can be off by a larger one. A member with unlike atoms of an element gives the sort that its note names. Unless the quantity names an element, that atom can be of another element from one member to the next, as the one that binds comes first. Outside metals each face has its own zero, its vacuum level, so a change of binding energy between faces includes that of their potentials, and spectra wouldn't show it as it stands. Members can differ in their site and coverage, and their own records have the known errors."], "members": [{"member": "0", "note": "1s of C in C9H17HfN2, bonded to 3 H and N; its own record has a doubt; its sort is unchecked against measurements", "r²SCAN": 290.23, "HSE06": 290.28, "PBEsol": 290.18}, {"member": "1", "note": "1s of C in C7H11HfN, bonded to 3 H and N; its sort is unchecked against measurements", "r²SCAN": 290.37, "HSE06": 290.41, "PBEsol": 290.32}, {"member": "2", "note": "1s of C in C5H5Hf, bonded to H, 2 C and Hf; its sort is unchecked against measurements", "r²SCAN": 290.09, "HSE06": 290.23, "PBEsol": 290.1}], "agreement": {"margin": 0.1, "all methods": {"on_each_member's_sign": {"agree": 3, "disagree": 0}, "on_each_pair's_order": {"agree": 2, "disagree": 0, "too_close_to_tell": 1}}, "HSE06 against r²SCAN": {"on_each_member's_sign": {"agree": 3, "disagree": 0}, "on_each_pair's_order": {"agree": 2, "disagree": 0, "too_close_to_tell": 1}, "mean_difference": 0.0767, "mean_absolute_difference_as_percent_of_the_mean_size": 0.0, "mean_absolute_difference_in_changes_between_members_as_percent_of_their_mean_size": 35.7}, "PBEsol against r²SCAN": {"on_each_member's_sign": {"agree": 3, "disagree": 0}, "on_each_pair's_order": {"agree": 2, "disagree": 0, "too_close_to_tell": 1}, "mean_difference": -0.03, "mean_absolute_difference_as_percent_of_the_mean_size": 0.0, "mean_absolute_difference_in_changes_between_members_as_percent_of_their_mean_size": 21.4}}}, {"quantity": "shift from the substrate's own line, of a surface atom that the species has changed, in eV", "methods_and_checks": ["Plane-wave PAW DFT in VASP 6.6.1, as the difference of total energies with and without a core hole, corrected on a surface for the hole's periodic images. Each functional takes the same structure, which r²SCAN+rVV10 in our DFT code relaxed, mostly from a learned potential's proposal. Each element's binding energies are tied to one measured line, so the functionals' agreement on their size shows little, and it's their changes between members that test them. The runs have a frozen core, and on our test molecules r²SCAN's 2p shifts of Al, Si, P and S were on average 6 to 7% larger than all-electron PySCF's, by up to 0.6 eV, and some metals' were off by as large a share or more. A small shift whose initial- and final-state parts nearly cancel can be off by a larger one. A member with unlike atoms of an element gives the sort that its note names. Unless the quantity names an element, that atom can be of another element from one member to the next, as the one that binds comes first. Outside metals each face has its own zero, its vacuum level, so a change of binding energy between faces includes that of their potentials, and spectra wouldn't show it as it stands. Members can differ in their site and coverage, and their own records have the known errors."], "members": [{"member": "0", "note": "4f7/2 of surface Hf bonded to 6 O, and to N of the species; its own record has a doubt; its sort is unchecked against measurements", "r²SCAN": 0.0, "HSE06": 0.02, "PBEsol": -0.01}, {"member": "1", "note": "1s of surface O bonded to Hf, and to Hf of the species; its sort is unchecked against measurements", "r²SCAN": -1.21, "HSE06": -1.26, "PBEsol": -1.17}, {"member": "2", "note": "1s of surface O bonded to Hf, and to Hf of the species; its sort is unchecked against measurements", "r²SCAN": -0.42, "HSE06": -0.44, "PBEsol": -0.43}], "agreement": {"margin": 0.1, "all methods": {"on_each_member's_sign": {"agree": 2, "disagree": 0, "too_close_to_tell": 1}, "on_each_pair's_order": {"agree": 3, "disagree": 0}}, "HSE06 against r²SCAN": {"on_each_member's_sign": {"agree": 2, "disagree": 0, "too_close_to_tell": 1}, "on_each_pair's_order": {"agree": 3, "disagree": 0}, "mean_difference": -0.0167, "mean_absolute_difference_as_percent_of_the_mean_size": 5.5, "mean_absolute_difference_in_changes_between_members_as_percent_of_their_mean_size": 5.8}, "PBEsol against r²SCAN": {"on_each_member's_sign": {"agree": 2, "disagree": 0, "too_close_to_tell": 1}, "on_each_pair's_order": {"agree": 3, "disagree": 0}, "mean_difference": 0.00667, "mean_absolute_difference_as_percent_of_the_mean_size": 3.7, "mean_absolute_difference_in_changes_between_members_as_percent_of_their_mean_size": 4.1}}}]}